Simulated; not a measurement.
{"formula": "SnSb3", "space_group": "Pmm2", "property": "Bader charges", "method": {"name": "r²SCAN+rVV10, with Bader's analysis of the density", "program": "our DFT code", "known_error": "In our tests on over 100 crystals, our DFT code's and VASP's mean charges of an element differed by 0.01 e in the median, and by about 0.3 e at most, in perchlorates, where our DFT code's match a calculation with all the electrons."}, "notes": ["Sites are numbered by element in the order of the structure's list, and are given only where an element's atoms differ by 0.05 e or more.", "A Bader charge is not an oxidation state: in a salt it's usually smaller, and in an alloy it also counts how the atoms share the space.", "Our own script averages the atoms' charges, and gives any maximum of the density on a bond between two like atoms of a non-metal or metalloid to those atoms.", "Electrons between the atoms, as in an electride, count as an atom's unless the density has a maximum there.", "The values leave out spin–orbit coupling."], "values": {"mean_charges_e": {"Sn": 0.34, "Sb": -0.11}, "charges_of_unlike_sites_e": {"Sb1": -0.11, "Sb2": -0.25, "Sb3": 0.02}, "mean_basin_volumes_Å3": {"Sn": 26.4, "Sb": 30.4}}, "structure": {"cell": {"a": 4.28, "b": 6.096, "c": 4.503}, "sites": [["Sn", "1a", 0, 0, 0], ["Sb", "1b", 0, 0.5, 0.0677], ["Sb", "1c", 0.5, 0, 0.5487], ["Sb", "1d", 0.5, 0.5, 0.5042]], "relaxed_in": "r²SCAN+rVV10", "starting_structure": "a calculated one from the Alexandria database"}, "ground_state": {"method": "r²SCAN+rVV10", "program": "our DFT code", "energy_above_hull_meV_per_atom": 22, "magnetic_order": "none"}, "notes_on_the_results": {"notes": ["The remaining notes are on the crystal's structure and ground state.", "Another structure of this formula, one built by analogy with a form of SnP₃, in space group R-3m, lies 17 meV per atom below the crystal."]}, "run_times": {"this_property": ["Our DFT code, r²SCAN+rVV10 single point with Bader charges (4 atoms, 1,760 k-points): 13 s on 16 vCPUs (AMD EPYC)."]}}